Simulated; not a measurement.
{"formula": "Sc3CoIn3Ge2", "space_group": "P-62m", "property": "magnetic ground state among collinear orders", "method": {"name": "r²SCAN", "program": "dft", "known_error": "On metals of V to Ni other than oxides and halides in our tests, it told rightly whether a magnet has a net moment or is an antiferromagnet in 82 of 96, made strong magnets' net moments 14% too large on average, and gave moments to 13 of 22 that have no magnetic order. Its competing phases and elements may have used any of our builds. Put on one zero, their energies agreed within 0.13 meV per atom in nine of ten, but about one magnetic run in fifty ended in another state."}, "notes": ["The moments are spins alone, and a site's is that within a sphere whose radius is about 0.4 of its atom's shortest bond.", "r²SCAN puts the magnetic metals Cr, Fe and Co too low in energy beside many of their compounds, so one that has been made can seem unstable, most of all where that element is among its competing phases.", "Plain r²SCAN's moments in the antiferromagnetic metals that we tested were about right where the measured ones are large, but 1 to 2 μB too high where those are about 2 μB or less. Plain r²SCAN also gives moments, small or large, to many metals that have no magnetic order."], "caution": "Some of these results are doubtful; see the notes after them.", "structure": {"cell": {"a": 7.049, "c": 4.029}, "sites": [["Sc", "3f", 0.397, 0, 0], ["Co", "1a", 0, 0, 0], ["In", "3g", 0.755, 0, 0.5], ["Ge", "2d", "1/3", "2/3", 0.5]], "relaxed_in": "r²SCAN", "starting_structure": "a calculated one from the Alexandria database"}, "values": {"magnetic_order": "antiferromagnetic", "kind_of_order_is_decided_in_this_method": true, "net_moment_μB_per_formula_unit": 0.0, "site_moments_μB": {"Sc": [0.05, -0.05], "Co": [0.72, -0.72]}, "list_of_orders": [{"order": "the ground state's order (spins opposed in all of the Co–Co pairs at 4.03 Å and none at 7.04 Å)", "energy_meV_per_magnetic_atom": -4.9}, {"order": "spins opposed in all of the Co–Co pairs at 4.03 Å and 2/3 at 7.04 Å (0.5 μB on Co)", "energy_meV_per_magnetic_atom": -2.0}, {"order": "no moments", "energy_meV_per_magnetic_atom": 0}]}, "ground_state": {"method": "r²SCAN", "program": "dft", "energy_above_hull_meV_per_atom": 76}, "notes_on_the_results": {"notes": ["By their coarse meshes of k-points, the list's energies can be several meV off.", "Spins are opposed in all of the Co–Co pairs at 4.03 Å. The spins form alternating (001) layers, 4.0 Å apart. Only some starts reach its moments, and DFT often gives such a metal moments that the real one lacks, so this one's may not be real.", "This is the lowest state found from seven collinear starts. The list's distances and energies, per Co, are from rougher runs with fewer k-points, on the structure relaxed from parallel spins. With the two compared states relaxed and with the full k-points, this state lies 6.1 meV per Co below the state without moments."]}}